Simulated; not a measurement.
{"formula": "Sr2ScTaO6", "space_group": "P2_1/c", "property": "point defect", "of": {"defect": "F on O's site", "site": ["O", "4e", 0.197, 0.0098, 0.2569]}, "method": {"name": "HSE06 supercell at one k-point, with the atoms held where r²SCAN left them after a search in PBEsol, and corrected for its size", "program": "VASP 6.6.1, with our DFT code for the band gap and the permittivities, and pydefect 0.10.1 for the correction"}, "notes": ["Charges from +1 to −1 were calculated, in a supercell of 80 atoms whose images lie 11.4 Å apart. There, at one mean-value k-point, away from Γ, VASP relaxed twelve defect structures with PBEsol, and then, with r²SCAN, the best at each charge that the defect held. A relaxation stops, often at its first step in the second functional, once it is predicted to gain under 4 meV more in the first or 8 meV in the second, and that gain is counted. One that runs out of steps may have up to 50 meV left. The size correction (after Kumagai and Oba) uses a static permittivity of 30 to 36 by axis. Of three sites it is on the one that is lowest at a charge of +1, by 0.03 and 0.04 eV in PBEsol. Its other charges were started only there, and on another site its levels may differ.", "Only the nearest neighbours are listed, so longer bonds may be left out.", "A shallow level's depth isn't the hybrid's own, since the model takes its mass and permittivity from the study in r²SCAN. In such a compound of Ta, HSE06's gap may be too wide as well as too narrow, and the levels' depths err with it.", "The remaining notes are on the crystal's structure and ground state.", "In a wide-gap oxide of Ti, V, Nb, Ta, Mo or W, the gap in r²SCAN is typically 0 to 15% below the measured edge of absorption, by our tests."], "caution": "Some of these results are doubtful; see the notes after them.", "structure": {"cell": {"a": 5.703, "b": 5.704, "c": 9.862, "beta": 125.28}, "sites": [["Sr", "4e", 0.2539, 0.0201, 0.7499], ["Sc", "2a", 0, 0, 0], ["Ta", "2d", 0.5, 0, 0.5], ["O", "4e", 0.197, 0.0098, 0.2569], ["O", "4e", 0.2619, 0.7173, 0.0309], ["O", "4e", 0.3153, 0.2299, 0.0316]], "relaxed_in": "r²SCAN", "starting_structure": "a calculated one from the Materials Project"}, "values": {"host_band_gap_eV": 5.09, "stable_charges": [1, 0], "further_charges_may_be_stable": true, "transition_levels": [{"charges": "+1/0", "above_valence_band_eV": 5.09, "below_conduction_band_eV": 0.0, "kind": "shallow donor"}]}, "ground_state": {"method": "r²SCAN", "program": "our DFT code", "energy_above_hull_meV_per_atom": 0, "magnetic_order": "none"}, "notes_on_the_results": {"notes": ["VASP then ran HSE06 on two of the defect's structures and on the perfect cell, with the atoms held. Those are the states that were stable in r²SCAN or might become so, and the hybrid hasn't tested any other charge. The valence-band top is the perfect cell's highest level, moved by r²SCAN's step from its k-point to the true top, and the gap of 5.1 eV is HSE06's by our DFT code. These values leave out spin–orbit coupling, which narrows the ground state's gap by 0.06 eV.", "As the Fermi level rises through the gap, the defect's charge goes from +1 to 0. (+1/0) is shallow: no deeper state of its electron was found, and a hydrogen-like model with a calculated band mass of 0.73 free-electron masses binds it by under 0.01 eV. No negative state was found to be stable in the gap (but no starting structure put a second electron into the first one's distortion).", "Counting from the valence-band top, the study from r²SCAN's energies, in the same gap, has (+1/0) at 4.81 eV. That study's energy at a charge of 0 isn't plain r²SCAN's, whose self-interaction tends to spread a carrier. The trapped electron's energy is taken from its orbital, as calculated in the same structure without that carrier.", "At a charge of +1, it has 1 Sc at 2.18 Å, 1 Ta at 2.21 Å and 2 Sr at 2.54 to 2.76 Å, where O had 1 Ta at 1.99 Å, 1 Sc at 2.10 Å and 2 Sr at 2.54 to 2.71 Å.", "At a charge of −1 the extra electrons spread widely from each of the search's usual starting structures that settled in PBEsol, whose conduction band lies too low. So four distorted starting structures were relaxed again at a k-point where that band lies 0.21 eV higher. None gave a settled structure with those electrons localised in the gap. A DX centre isn't ruled out."], "on_the_method": {"known_error": "Twenty donors' levels were 0.13 eV from measured ones on average, but the eight deeper than 0.1 eV were 0.3 off and the worst 1.2."}}, "run_times": {"this_property": ["Our DFT code, r²SCAN single point (20 atoms, 36 k-points): 6 s on 4 vCPUs (Intel Xeon 6975P-C).", "Our DFT code, HSE06 single point with band energies (20 atoms, 24 k-points, bands at 3 k-points): 56 s on 16 vCPUs (AMD EPYC).", "Our DFT code, r²SCAN single point with band energies (20 atoms, 80 k-points, bands at 4 k-points): 27 s on 4 vCPUs (Intel Xeon).", "Our DFT code, r²SCAN DFPT Γ-point phonons, permittivity and Born charges with their ground state (20 atoms, 36 k-points, further k-points of its own for the field's response): 39 s on 16 vCPUs (AMD EPYC).", "pydefect, finite-size charge corrections, 16 runs: 2 to 5 s each on 4 vCPUs (Intel Xeon), summing to 42 s.", "Its runs, timed or not, include those on the perfect crystal, and the semilocal search for the defect's structures."]}}